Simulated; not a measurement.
{"step": "SiHCH2CHCH2* → CH2CHCH2* + SiH*", "face": "NiSi₂(111)", "about": "Part of a network of reactions for the thermal atomic layer deposition of NiSi2 on itself. The slab was cut from the crystal at rev-vdW-DF2's lattice (a = 5.437 Å), and is 10.9 Å thick, with its lowest 50% of atoms held and Si outermost. In rev-vdW-DF2 it had the lowest surface energy of 18 endings of 9 low-index faces that aren't polar, each in its smallest cell, at chemical potentials midway between those of the film's equilibria with its two neighbouring solids. In rev-vdW-DF2's tests of this slab with Cl, CO and an adatom, a finer k-mesh than the energies' moved an energy of adsorption by up to 0.02 eV (2.5%), a wider cell (where the site was the same) by 0.009 eV (1.1%), and more held layers by 0.01 eV (1.2%), where the percentages are of those energies' mean size.", "method": "Plane-wave PAW DFT in our DFT code. rev-vdW-DF2 made the structures and vibrations, from starts that learned potentials proposed, and r²SCAN+rVV10, optB88-vdW and RPBE are single points on those structures. optB88-vdW is close kin to rev-vdW-DF2, so their agreement shows little, and RPBE has no dispersion, so it binds large fragments too weakly. A star marks what is adsorbed. Each fragment is alone in its cell on a clean face, where a film that grows is crowded and rough. Energies are electronic, with no zero-point energy unless they say so. The slab is Ni36Si72, with its lowest 54 atoms held, in a cell of 1.15 nm² by 27.5 Å, with a dipole correction. Its k-mesh is 2×2 shifted for structures and 3×3 shifted for energies, which are extrapolated from a Gaussian smearing of 0.2 eV. Each energy had a search for lower electronic states. rev-vdW-DF2's also tested for a magnet, and the other methods have spin only where it found one. Wavenumbers are with the slab held still, so by the reduced mass the stretch of a bond to one of its atoms is too low, by up to about half where that atom is much the lighter. Reactants and products are each at their lowest found, and apart, from runs that aren't among those timed here. Atoms count as bonded within 1.22 times the sum of their covalent radii plus 0.1 Å, and hollows of different stacking aren't told apart.", "search": "The learned potential PET-MAD began 18 scans and 40 guesses with the bonds half made, and refined the lowest, which it also tried at 24 other places. Another learned potential climbed from 32 copies of the lowest tops. DFT tried 3 of the lowest paths, and a lower one may exist. Moves between sites and conformers are taken to be faster than the step. One calculator jumped between all these structures, which is the likely cause of any warning on its trajectory's energy.", "known_errors": ["Against 15 barriers of small molecules on Ru, Rh, Ir and NiAl, derived from measurements (three are those of functionals that match molecular beams, one of them RPBE), the mean absolute error was 0.41 eV (46% of the mean size) in rev-vdW-DF2, 0.50 (55%) in r²SCAN+rVV10, 0.35 (39%) in optB88-vdW and 0.16 (18%) in RPBE. On average rev-vdW-DF2 put the 7 from the gas 0.56 eV (77%) too low, the 5 splittings on the surface 0.29 eV (31%) too low and the 3 recombinations 0.28 eV (22%) too high. In rev-vdW-DF2, 29 differences between them of over 0.2 eV (0.87 on average) were 58% off, and 86% had the right sign. So rev-vdW-DF2 missed our pass mark (0.2 eV and 25%, with differences under 50% off and 85% right in sign). RPBE met it. Trends between faces are barely tested. No measured case had a halogen, a precursor or a large ligand, or was on Mo or a silicide.", "A random 162 steps were searched again on PET-MAD alone, about three times as hard and from another seed. In rev-vdW-DF2 its top was over 0.1 eV lower (about 14% of a typical barrier) in 24, and that much higher in 11. Only 10 of the lower ones were converged saddles that lead to the products, and those were at most 0.5 eV lower.", "As a test of the program alone, VASP made r²SCAN+rVV10 single points on the same structures for 1099 steps of smaller fragments without spin. Its barriers differed from our DFT code's by a mean 0.004 eV (0.6% of their mean size), and by at most 0.03."], "outcome": "On the lowest proposed path DFT found no saddle, and its start relaxed straight to the products. The top is no stationary point: DFT relaxed it with its reacting coordinates held where PET-MAD's path was highest, and with springs on any other bond within the adsorbate that was about to part.", "reaction_energy_eV": {"rev-vdW-DF2": 0.38, "r²SCAN+rVV10": 0.47, "optB88-vdW": 0.34, "RPBE": 0.34, "range": "0.13 eV, 34% of their mean size (0.13 eV without RPBE)", "signs": "agree"}, "in_rev-vdW-DF2": {"apart": {"SiHCH2CHCH2*": "C to 1 Si (×2); Si to 1 Ni and 2 Si", "CH2CHCH2*": "C to 1 Si (×3)", "SiH*": "Si to 1 Ni and 2 Si"}, "along_the_path": {"top": {"eV_against_the_top_on_the_structures_mesh": 0.0, "parting_C6–Si9_Å": 2.62, "bonded": "C to 1 Si; Si to 1 Ni and 2 Si"}, "after": {"eV_against_the_top_on_the_structures_mesh": -0.04, "parting_C6–Si9_Å": 3.17, "bonded": "C to 1 Si; Si to 1 Ni and 2 Si"}}, "at_the_top": {"bonds_to_the_slab_Å": {"C1–Si(s)": [1.96], "Si9–Si(s)": [2.37, 2.38], "Si9–Ni(s)": [2.39]}, "own_bonds_Å": {"C1–C4": 1.47, "C4–C6": 1.35, "Si9–H10": 1.5}, "bader_charge_e": -0.41, "bader_charges_e": {"C1": -0.57, "C4": -0.0, "C6": -0.12, "Si9": 0.73}, "work_function_eV": {"clean": 4.74, "with_it": 4.3}, "d_band_centre_of_the_bonded_atoms_when_clean_eV": -2.67, "largest_move_of_a_slab_atom_Å": 0.19, "wavenumbers_cm-1": "58 83 107 110 148 255 269 290 370 466 481 513 708 738 868 926 983 1017 1060 1182 1280 1372 1411 1570 2077 2936 2998 3035 3041 3123", "structure_Å": "C1 0.00 0.00 2.01; H2 -1.06 -0.08 2.29; H3 0.50 -0.97 2.19; C4 0.70 1.09 2.70; H5 1.79 1.06 2.66; C6 0.11 2.17 3.28; H7 -0.97 2.23 3.40; H8 0.71 2.90 3.82; Si9 0.03 4.00 1.42; H10 0.02 5.09 2.45; Si(s) 0.02 0.12 0.05; Ni(s) 0.01 4.62 -0.89; Si(s) -1.87 3.42 0.10; Si(s) 1.90 3.44 0.07"}}, "notes": ["Another path has a saddle in rev-vdW-DF2, at +0.55 eV from this top."], "run_times": ["a search for a fragment's poses with the learned potential PET-MAD (118 atoms): 1,022 s on 16 vCPUs (AMD EPYC).", "a search for a step's saddles with the learned potential PET-MAD (118 atoms): 2,223 s on 16 vCPUs (AMD EPYC).", "rev-vdW-DF2 search for a saddle and its ends in our DFT code, with the learned potential PET-MAD choosing the steps, 2 runs (118 atoms): 532 to 925 s each on 16 vCPUs (AMD EPYC).", "rev-vdW-DF2 relaxation of a slab in our DFT code (108 atoms): 33 s on 16 vCPUs (AMD EPYC).", "rev-vdW-DF2 single point on a slab in our DFT code, with a search for lower electronic states, 3 runs (108 to 118 atoms): 26 to 497 s each on 16 vCPUs (AMD EPYC).", "r²SCAN+rVV10 single point on a slab in our DFT code, with a search for lower electronic states, 2 runs (108 to 118 atoms): 128 to 151 s each on 16 vCPUs (AMD EPYC).", "optB88-vdW single point on a slab in our DFT code, with a search for lower electronic states, 2 runs (108 to 118 atoms): 47 to 49 s each on 16 vCPUs (AMD EPYC).", "RPBE single point on a slab in our DFT code, with a search for lower electronic states, 2 runs (108 to 118 atoms): 43 to 45 s each on 16 vCPUs (AMD EPYC).", "searches for saddles and their ends with a learned potential, and not DFT (118 atoms): 26 s on one shared H100.", "rev-vdW-DF2 force constants of an adsorbate by finite differences in our DFT code, 2 runs (118 atoms): 467 to 538 s each on 16 vCPUs (AMD EPYC)."]}